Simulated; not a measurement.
{"formula": "MgPt4Zn8", "space_group": "I4/mmm", "property": "relaxed structure and formation energy", "method": {"name": "r²SCAN", "program": "our DFT code", "known_error": "On alloys and other crystals with few anions or none in our tests, it missed measured formation enthalpies by 0.05 eV per atom and volumes by 1.5% on average. Its competing phases and elements may have used any of our builds. Put on one zero, their energies agreed within 0.13 meV per atom in nine of ten, but about one magnetic run in fifty ended in another state."}, "notes": ["A learned potential took the relaxation's first steps, and DFT finished it. No distortion of lower symmetry was looked for, except any that an order of spins or orbitals brings, so the crystal may be unstable against one.", "The values with spin–orbit coupling rest on a further run, with no atom moved. All the others leave it out. In our tests on six compounds, our DFT code and VASP differed by 0.01 eV per atom on average in the coupling's effect on the formation energy.", "The hull is built from a list of measured and predicted phases of these elements, in the same method. Most of those were relaxed by a learned potential and then loosely by DFT, which in a few left the potential's cell as it was.", "In our tests the cohesive energies of 22 transition metals missed by 0.4 eV per atom on average, and a compound carries its elements' errors in proportion.", "The states at the Fermi level are averaged over about 0.1 eV.", "A label such as Zn1 counts that element's sites, in the structure's order.", "The formation energy is relative to hcp Mg, fcc Pt and hcp Zn.", "Our list of phases has no other structure of this formula, so none was compared."], "structure": {"cell": {"a": 8.618, "c": 5.49}, "sites": [["Mg", "2a", 0, 0, 0], ["Pt", "8f", 0.25, 0.25, 0.25], ["Zn", "8i", 0.3317, 0, 0], ["Zn", "8j", 0.2756, 0.5, 0]], "relaxed_in": "r²SCAN", "before_relaxation": {"source": "a guess, made by putting other elements into a known structure and scaling its cell", "space_group": "I4/mmm", "cell": {"a": 8.648, "c": 5.419}, "sites": [["Mg", "2a", 0, 0, 0], ["Pt", "8f", 0.25, 0.25, 0.25], ["Zn", "8i", 0.3432, 0, 0], ["Zn", "8j", 0.279, 0.5, 0]]}}, "values": {"formation_energy_eV_per_atom": -0.443, "energy_above_hull_meV_per_atom": 86, "cohesive_energy_eV_per_atom": 3.23, "band_gap_eV": 0.0, "states_at_fermi_level_per_eV_per_atom": 0.31, "unenhanced_sommerfeld_coefficient_mJ_per_K2_per_mol_of_atoms": 0.74, "density_g_per_cm3": 10.82, "volume_Å3_per_atom": 15.68, "magnetic_order": "none", "formation_energy_with_spin_orbit_eV_per_atom": -0.426, "band_gap_with_spin_orbit_eV": 0.0, "states_at_fermi_level_with_spin_orbit_per_eV_per_atom": 0.31, "dimensions_of_bonding": 3, "is_polar": false, "nearest_neighbours_Å": {"Pt–Zn": 2.56, "Mg–Zn": 2.86}, "neighbours": {"Mg": "12 Zn (4 at 2.86 and 8 at 3.36 Å) and 8 Pt at 3.34 Å", "Pt": "8 Zn (4 at 2.56 and 4 at 2.65 Å), 2 Pt at 2.74 Å and 2 Mg at 3.34 Å [distorted icosahedron]", "Zn1": "4 Pt at 2.65 Å, 5 Zn (2 at 2.78 and 3 at 2.90 Å) and 1 Mg at 2.86 Å", "Zn2": "4 Pt at 2.56 Å, 6 Zn (2 at 2.73, 2 at 2.78 and 2 at 2.90 Å) and 2 Mg at 3.36 Å [distorted icosahedron]"}, "lowest_mixture_of_other_formulas": [{"formula": "PtZn3", "space_group": "I4/mmm", "share_of_atoms": 0.615, "formation_energy_eV_per_atom": -0.441, "structure_is_from": "the Materials Project"}, {"formula": "PtZn2", "space_group": "Cmcm", "share_of_atoms": 0.231, "formation_energy_eV_per_atom": -0.512, "structure_is_from": "Alexandria"}, {"formula": "MgPt", "space_group": "P4/mmm", "share_of_atoms": 0.154, "formation_energy_eV_per_atom": -0.912, "structure_is_by_analogy": true}], "energy_above_that_mixture_meV_per_atom": 86}, "notes_on_the_results": {"notes": ["No lower state came from starting with parallel spins."]}, "run_times": {"relaxation_and_ground_state": ["The learned potential PET-MAD, first guess at the structure, which DFT may not use (13 atoms): 16 s on 4 vCPUs (Intel Xeon).", "Our DFT code, r²SCAN single point, 5 runs (13 atoms): from 10 s (45 k-points, spin-polarised) to 18 s (500 k-points) on 4 vCPUs (AMD EPYC), summing to 69 s.", "Our DFT code, r²SCAN relaxation, 2 runs (13 atoms): 11 s (180 k-points, 6 steps) and 20 s (500 k-points, 5 steps) on 16 vCPUs.", "Our DFT code, r²SCAN single point with band energies (13 atoms, 256 k-points, bands at 139 k-points): 11 s on 16 vCPUs (AMD EPYC).", "Our DFT code, r²SCAN single point with density of states (13 atoms, 6×6×6 k-mesh, 12×12×12 k-mesh for the density of states): 10 s on 16 vCPUs (AMD EPYC).", "Our DFT code, r²SCAN+SOC single point with density of states (13 atoms, 6×6×6 k-mesh, 12×12×12 k-mesh for the density of states): 25 s on 16 vCPUs (AMD EPYC).", "Together these used 26 vCPU-minutes."]}}